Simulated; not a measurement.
{"material": "amorphous SiO₂/largely crystalline HfO₂ with an oxide layer of 75% Li and 25% Mo", "family": "dipole layers between amorphous silica and largely crystalline hafnia", "design": {"dopant": "Mo", "codopant": "Li", "share": 75}, "added_cations_1e14_per_cm2": {"Li": 5.44, "Mo": 1.81}, "method": "Learned potentials made this structure. NEP89 quenched the two films, and PET-MAD relaxed them, and then, with every mass set to 25 u, melted the middle of the stack at 5000 K, held it at 3200 K for 4.5 ps, cooled it to 1400 K in 9 ps and then to 100 K, and relaxed it. r²SCAN at 500 eV (PAW, Γ point, dipole correction) then relaxed it for up to 12 steps, towards 0.12 eV/Å. Atoms tagged 0 stayed where the potentials put them, and those tagged 2 moved as one body. The undoped stacks' and crystalline oxides' values were calculated beforehand in the DFT code, with the same PAW files. A threshold shift is the vacuum step of a blank, which is the same stack with a layer of HfO₂, less this stack's.", "check_against_measurements": "This method missed its check: for six elements, differences between mean shifts were 0.32 V off, where 0.25 was allowed and predicting no change gives 0.44. That supports a large change's direction, and not its size. The other quantities are unchecked. No measured shift was compared for Li. No measured shift was compared for Mo.", "limits": "There is no silicon channel, gate metal or fixed charge, and the layer was put at the interface by hand. The potentials have no explicit long-range electrostatics. PET-MAD's energies favour large dipoles more than r²SCAN's do, so it probably exaggerates differences between layers. The slab's free faces can set its gap. The melt's height is fixed by an assumed volume for each oxide, which the added thickness mostly repeats.", "note": "This is one small glass. Its step scatters from glass to glass by 0.6 to 1.2 V, depending on the layer, so only the mean of many is a prediction. A state's shares are as the DFT code divides it among the atoms, and another division would give other shares.", "zero_of_the_shifts": "The blank only adds HfO₂ to HfO₂, which should shift nothing, yet its vacuum step lies 0.26 ± 0.05 V from that of the stack with no layer, for an unknown cause. So the zero of these shifts is unsure by about that much, and those from the blank were mostly more negative than the measured ones.", "threshold_shift_of_all_cells_V": {"mean": -0.818, "standard_error": 0.082, "cells": 128, "mean_from_the_stack_with_no_layer": -0.553}, "r2SCAN": {"vacuum_step_hafnia_less_silica_eV": -0.801, "slab_gap_eV": 2.035, "highest_filled_state_shares": {"O": 0.96, "Si": 0.0, "Hf": 0.04, "Mo": 0.0, "Li": 0.0}, "lowest_empty_state_shares": {"O": 0.39, "Si": 0.01, "Hf": 0.02, "Mo": 0.58, "Li": 0.0}, "threshold_shift_V": -0.859, "largest_force_left_eV_per_angstrom": 0.103, "dopants": {"Li": {"effective_coordination_number": 3.03, "oxygen_bond_angstrom": 1.943, "share_of_its_oxygens_on_Si": 0.22, "share_of_its_oxygens_on_Hf": 0.72}, "Mo": {"effective_coordination_number": 4.35, "oxygen_bond_angstrom": 1.819, "share_of_its_oxygens_on_Si": 0.11, "share_of_its_oxygens_on_Hf": 0.56}}, "Si_O_Si_bridges": 45, "oxygens_on_one_Si": 6, "O_O_bonds": 0}, "structure_from_the_learned_potentials": {"cell_angstrom": [10.5, 10.5, 28.0], "elements": "O O O O O O Si O O O O Si O Si O O O O O O Si Si O O O Si O O Si Si O O Si O O O Si Si O O O Si O Si O Si O O O O O Si Si Si O O Si Si O Si O Si O Si O O O Si O O O Si O Hf Hf O O Hf O Hf Hf O O Hf O O Hf O O O O O Hf Hf Hf O O O O O O Hf O Hf O O O Hf O Hf O Hf Hf Hf O O Hf O O O O O O Hf O O O O O O O O Hf O O O Hf Hf O O Hf Hf O O Mo O Li O Mo Li Li O O Li O O O Li Li O O", "tags": "01110010100100101010101110010100001011001011010001100111001001001101110112221122112222222111111122212222122211122111112121111222112112212122211111111111111111111", "positions_angstrom": [[5.513, 0.102, 5.419], [9.843, 0.756, 9.892], [1.099, 6.896, 15.664], [7.912, 7.238, 12.004], [1.048, 9.253, 6.183], [4.401, 6.578, 8.307], [4.332, 3.384, 9.51], [0.268, 1.223, 5.378], [3.901, 8.505, 18.072], [9.171, 1.807, 7.364], [7.974, 6.078, 5.25], [4.65, 1.973, 13.242], [6.774, 4.021, 6.228], [9.333, 6.546, 7.992], [5.902, 1.15, 12.54], [2.059, 8.61, 8.496], [8.124, 0.001, 11.757], [5.366, 3.629, 8.31], [7.841, 4.788, 11.002], [2.837, 3.448, 8.87], [5.279, 7.584, 9.2], [8.251, 4.642, 6.028], [4.614, 4.565, 10.572], [9.182, 6.599, 9.61], [6.535, 6.883, 9.879], [6.03, 10.327, 8.433], [4.247, 4.987, 6.265], [6.266, 0.124, 10.002], [10.263, 1.562, 8.516], [2.652, 8.676, 10.009], [8.074, 7.434, 7.437], [4.642, 2.486, 6.011], [9.298, 1.867, 5.744], [9.106, 3.44, 5.306], [9.163, 2.52, 11.738], [2.879, 0.58, 5.918], [6.522, 10.443, 11.614], [1.682, 6.084, 11.538], [4.71, 0.629, 7.892], [7.489, 8.835, 5.323], [3.328, 1.278, 12.578], [4.408, 0.924, 6.302], [1.844, 7.564, 10.871], [2.965, 1.225, 11.013], [7.22, 0.104, 7.38], [4.513, 4.997, 12.132], [5.75, 8.758, 8.196], [9.016, 5.047, 7.418], [2.831, 7.26, 6.362], [4.251, 1.938, 10.272], [2.567, 10.223, 10.545], [1.318, 0.357, 6.298], [1.547, 7.996, 7.089], [1.516, 3.475, 9.798], [4.78, 3.602, 12.962], [1.261, 4.928, 10.452], [7.268, 7.373, 6.003], [4.265, 6.544, 6.685], [5.972, 9.005, 12.146], [5.257, 3.793, 6.697], [1.049, 0.831, 7.835], [6.471, 7.549, 12.738], [5.643, 7.14, 6.043], [7.098, 10.354, 5.768], [6.661, 1.283, 16.558], [4.204, 8.255, 10.204], [0.276, 7.023, 7.371], [9.376, 0.996, 11.482], [0.497, 6.264, 12.589], [0.154, 3.096, 9.0], [8.124, 0.929, 5.106], [7.884, 6.31, 10.627], [9.576, 1.867, 18.559], [0.438, 1.883, 22.463], [0.438, 7.138, 22.462], [5.69, 3.036, 22.885], [9.309, 8.922, 14.79], [2.187, 8.596, 16.742], [9.192, 8.288, 22.886], [9.189, 9.723, 21.358], [0.251, 0.293, 18.561], [6.221, 7.094, 18.928], [2.183, 8.286, 22.888], [7.438, 7.14, 22.467], [7.437, 0.634, 20.877], [3.937, 0.634, 20.875], [2.188, 4.472, 21.365], [5.688, 8.288, 22.894], [9.188, 5.846, 22.835], [5.799, 9.9, 19.276], [7.462, 2.914, 14.418], [0.52, 4.482, 16.937], [5.103, 7.192, 17.072], [2.177, 5.643, 16.844], [7.395, 8.722, 18.735], [5.489, 6.244, 12.487], [7.441, 3.36, 21.07], [3.938, 5.885, 20.88], [0.441, 5.877, 20.882], [2.997, 5.555, 12.341], [0.44, 3.351, 21.073], [3.937, 7.136, 22.466], [5.685, 0.596, 22.832], [2.187, 9.721, 21.356], [1.494, 1.853, 17.791], [0.438, 8.601, 21.063], [2.191, 5.844, 22.836], [5.69, 4.477, 21.361], [0.528, 9.843, 16.785], [3.981, 10.467, 18.694], [5.872, 4.298, 19.187], [5.688, 9.724, 21.362], [9.192, 4.474, 21.364], [7.463, 5.463, 18.496], [3.232, 3.82, 16.618], [9.232, 4.684, 19.243], [2.91, 1.848, 16.268], [3.982, 5.758, 17.979], [2.186, 3.033, 22.893], [3.488, 7.18, 15.879], [3.938, 3.359, 21.076], [8.618, 7.203, 17.859], [2.141, 4.21, 19.232], [4.03, 3.807, 18.586], [4.436, 1.702, 14.818], [9.187, 0.593, 22.83], [3.939, 8.608, 21.077], [0.437, 0.627, 20.878], [9.193, 9.583, 19.216], [1.668, 7.154, 18.119], [7.437, 5.886, 20.882], [4.224, 1.876, 18.024], [7.93, 7.54, 15.784], [9.188, 3.036, 22.89], [5.686, 5.846, 22.834], [6.698, 5.996, 16.595], [7.438, 1.89, 22.459], [0.26, 3.439, 18.586], [7.437, 8.608, 21.075], [2.187, 0.591, 22.829], [3.937, 1.886, 22.461], [0.03, 7.351, 14.144], [2.084, 9.968, 19.222], [6.592, 8.784, 16.857], [0.148, 0.025, 14.587], [6.594, 7.732, 14.327], [9.263, 3.831, 10.432], [8.19, 3.754, 16.959], [7.927, 2.278, 15.948], [3.401, 7.084, 19.368], [5.329, 0.181, 15.735], [1.363, 1.274, 14.959], [9.094, 6.218, 14.864], [0.076, 6.964, 19.168], [9.301, 1.1, 15.483], [1.332, 9.152, 14.418], [3.399, 10.385, 16.627], [9.496, 4.862, 16.011], [7.819, 3.582, 12.465], [10.338, 0.377, 12.811], [1.71, 2.251, 10.851]]}, "structure_after_r2SCAN": {"cell_angstrom": [10.5, 10.5, 28.0], "elements": "O O O O O O Si O O O O Si O Si O O O O O O Si Si O O O Si O O Si Si O O Si O O O Si Si O O O Si O Si O Si O O O O O Si Si Si O O Si Si O Si O Si O Si O O O Si O O O Si O Hf Hf O O Hf O Hf Hf O O Hf O O Hf O O O O O Hf Hf Hf O O O O O O Hf O Hf O O O Hf O Hf O Hf Hf Hf O O Hf O O O O O O Hf O O O O O O O O Hf O O O Hf Hf O O Hf Hf O O Mo O Li O Mo Li Li O O Li O O O Li Li O O", "tags": "01110010100100101010101110010100001011001011010001100111001001001101110112221122112222222111111122212222122211122111112121111222112112212122211111111111111111111", "positions_angstrom": [[5.513, 0.102, 5.419], [9.856, 0.725, 9.853], [1.277, 7.091, 15.478], [7.911, 7.274, 11.972], [1.048, 9.253, 6.183], [4.401, 6.578, 8.307], [4.33, 3.407, 9.503], [0.268, 1.223, 5.378], [4.166, 8.662, 17.79], [9.171, 1.807, 7.364], [7.974, 6.078, 5.25], [4.801, 2.029, 13.142], [6.774, 4.021, 6.228], [9.333, 6.546, 7.992], [6.038, 1.221, 12.435], [2.059, 8.61, 8.496], [8.206, -0.059, 11.734], [5.366, 3.629, 8.31], [7.806, 4.809, 10.984], [2.837, 3.448, 8.87], [5.277, 7.588, 9.196], [8.251, 4.642, 6.028], [4.611, 4.625, 10.516], [9.189, 6.604, 9.607], [6.538, 6.893, 9.858], [6.03, 10.327, 8.433], [4.247, 4.987, 6.265], [6.324, 0.147, 9.975], [10.263, 1.562, 8.516], [2.661, 8.699, 10.006], [8.074, 7.434, 7.437], [4.642, 2.486, 6.011], [9.298, 1.867, 5.744], [9.106, 3.44, 5.306], [9.098, 2.516, 11.62], [2.879, 0.58, 5.918], [6.606, 10.455, 11.573], [1.707, 6.082, 11.491], [4.71, 0.629, 7.892], [7.489, 8.835, 5.323], [3.451, 1.305, 12.558], [4.408, 0.924, 6.302], [1.857, 7.587, 10.873], [3.009, 1.243, 11.014], [7.22, 0.104, 7.38], [4.546, 5.048, 12.076], [5.75, 8.758, 8.196], [9.016, 5.047, 7.418], [2.831, 7.26, 6.362], [4.282, 1.963, 10.258], [2.59, 10.245, 10.543], [1.318, 0.357, 6.298], [1.547, 7.996, 7.089], [1.521, 3.472, 9.798], [4.864, 3.655, 12.872], [1.306, 4.95, 10.39], [7.268, 7.373, 6.003], [4.265, 6.544, 6.685], [5.993, 9.052, 12.116], [5.257, 3.793, 6.697], [1.049, 0.831, 7.835], [6.478, 7.595, 12.714], [5.643, 7.14, 6.043], [7.098, 10.354, 5.768], [6.882, 1.432, 16.541], [4.21, 8.268, 10.198], [0.276, 7.023, 7.371], [9.41, 0.997, 11.441], [0.514, 6.232, 12.521], [0.157, 3.091, 9.006], [8.124, 0.929, 5.106], [7.88, 6.329, 10.615], [9.777, 2.049, 18.251], [0.663, 2.067, 22.176], [0.664, 7.322, 22.174], [5.916, 3.22, 22.597], [9.474, 9.067, 14.608], [2.414, 8.756, 16.551], [9.418, 8.472, 22.599], [9.415, 9.907, 21.07], [0.454, 0.479, 18.307], [6.43, 7.287, 18.635], [2.409, 8.47, 22.6], [7.663, 7.323, 22.179], [7.663, 0.818, 20.589], [4.163, 0.818, 20.587], [2.414, 4.656, 21.077], [5.914, 8.471, 22.606], [9.414, 6.029, 22.548], [6.014, 10.082, 19.008], [7.534, 2.964, 14.315], [0.735, 4.629, 16.636], [5.339, 7.376, 16.718], [2.394, 5.806, 16.615], [7.594, 8.915, 18.476], [5.488, 6.307, 12.448], [7.667, 3.544, 20.783], [4.164, 6.069, 20.592], [0.667, 6.061, 20.594], [3.021, 5.568, 12.305], [0.665, 3.535, 20.785], [4.163, 7.32, 22.178], [5.911, 0.78, 22.544], [2.413, 9.905, 21.069], [1.715, 2.023, 17.589], [0.664, 8.785, 20.776], [2.417, 6.028, 22.549], [5.915, 4.66, 21.073], [0.727, 10.022, 16.514], [4.198, 10.633, 18.435], [6.099, 4.479, 18.917], [5.913, 9.908, 21.075], [9.418, 4.658, 21.076], [7.675, 5.643, 18.243], [3.446, 3.984, 16.342], [9.475, 4.888, 18.965], [3.107, 2.017, 16.057], [4.252, 5.929, 17.654], [2.412, 3.217, 22.605], [3.659, 7.373, 15.609], [4.164, 3.543, 20.788], [8.841, 7.402, 17.601], [2.362, 4.436, 18.916], [4.263, 3.996, 18.31], [4.698, 1.794, 14.72], [9.413, 0.777, 22.543], [4.165, 8.791, 20.79], [0.663, 0.811, 20.591], [9.415, 9.768, 18.934], [1.932, 7.297, 17.912], [7.663, 6.07, 20.595], [4.405, 2.053, 17.801], [8.166, 7.705, 15.593], [9.414, 3.219, 22.602], [5.912, 6.029, 22.547], [6.936, 6.135, 16.373], [7.664, 2.074, 22.172], [0.472, 3.625, 18.3], [7.663, 8.792, 20.788], [2.412, 0.775, 22.541], [4.163, 2.07, 22.173], [0.226, 7.529, 13.954], [2.294, 10.097, 18.917], [6.823, 9.01, 16.602], [0.361, 0.168, 14.466], [6.599, 7.783, 14.303], [9.134, 3.79, 10.298], [8.408, 3.946, 16.737], [8.111, 2.408, 15.837], [3.721, 7.243, 19.072], [5.611, 0.296, 15.612], [1.556, 1.455, 14.76], [9.294, 6.389, 14.668], [0.3, 7.094, 18.903], [9.49, 1.268, 15.314], [1.519, 9.311, 14.151], [3.58, 10.547, 16.401], [9.711, 4.95, 15.677], [7.839, 3.594, 12.42], [10.458, 0.49, 12.682], [1.745, 2.265, 10.866]]}, "run_times": ["melt and quench of 2 cells with the learned potential PET-MAD, 64 runs (161 atoms): 2,026 to 5,312 s each on 4 vCPUs (AMD EPYC, Intel Xeon).", "r²SCAN relaxation, 128 runs (161 atoms): 101 to 1,311 s each on 16 vCPUs (AMD EPYC, Intel Xeon).", "HSE06 single point, 4 runs (161 atoms): 416 to 1,036 s each on 16 vCPUs (AMD EPYC, Intel Xeon)."]}